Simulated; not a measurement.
{"formula": "Rb3K(O2)3", "space_group": "C2/c", "property": "Bader charges", "method": {"name": "r²SCAN, with Bader's analysis of the density", "program": "our DFT code", "known_error": "In our tests on over 100 crystals, our DFT code's and VASP's mean charges of an element differed by 0.01 e in the median, and by about 0.3 e at most, in perchlorates, where our DFT code's match a calculation with all the electrons."}, "notes": ["Sites are numbered by element in the order of the structure's list, and are given only where an element's atoms differ by 0.05 e or more.", "A Bader charge is not an oxidation state: in a salt it's usually smaller, and in an alloy it also counts how the atoms share the space.", "Our own script averages the atoms' charges, and gives any maximum of the density on a bond between two like atoms of a non-metal or metalloid to those atoms.", "Electrons between the atoms, as in an electride, count as an atom's unless the density has a maximum there.", "The remaining notes are on the crystal's structure and ground state.", "r²SCAN can give a metal moments that are too large, or that the real one lacks, and can choose the wrong order."], "caution": "The crystal's structure or ground state is in some doubt; see the notes after the results.", "structure": {"cell": {"a": 8.895, "b": 13.592, "c": 7.2, "beta": 116.98}, "sites": [["Rb", "4e", 0, 0.211, 0.25], ["Rb", "8f", 0.2217, 0.4758, 0.319], ["K", "4c", 0.25, 0.25, 0], ["O", "8f", 0.0159, 0.3735, 0.5027], ["O", "8f", 0.0497, 0.0893, 0.8551], ["O", "8f", 0.1746, 0.333, 0.6185]], "relaxed_in": "r²SCAN", "starting_structure": "a calculated one from the Alexandria database"}, "values": {"mean_charges_e": {"Rb": 0.86, "K": 0.86, "O": -0.57}, "charges_of_unlike_sites_e": {"O1": -0.59, "O2": -0.53, "O3": -0.6}, "mean_basin_volumes_Å3": {"Rb": 25.3, "K": 20.2, "O": 16.3}}, "ground_state": {"method": "r²SCAN", "program": "our DFT code", "energy_above_hull_meV_per_atom": 33, "magnetic_order": "ferromagnetic", "kind_of_order_is_decided_in_this_method": false}, "notes_on_the_results": {"notes": ["The remaining notes are on the crystal's structure and ground state.", "The crystal's relaxation began in space group R-3c with 20 atoms in the primitive cell, and didn't keep that symmetry.", "Started from a learned potential's guess instead, DFT relaxes the crystal into another form, with space group Cc and 18.83 Å³ per atom, which is 29 meV per atom lower, and which the energy above the hull doesn't count.", "The magnetic order is undecided, since the lowest states are too close to rank with confidence.", "The crystal's O₂ or O₃ groups have unpaired electrons, which r²SCAN spreads into a band. The superoxides of K, Rb and Cs are really insulators (Kováčik et al., 2012, arXiv:1206.1423), and this crystal may well be one too."]}, "run_times": {"this_property": ["Our DFT code, r²SCAN single point with Bader charges (40 atoms, 128 k-points, spin-polarised): 6.3 min on 16 vCPUs (Intel Xeon)."]}}